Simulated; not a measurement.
{"subject": "Diffusion of one Ru adatom on Cu(111) with Al in a quarter of its top layer", "series": ["Adatoms on Cu(111) with Al in a quarter of its top layer, in which the adatom changes", "Ru adatoms on Cu(111), with a solute in a quarter of its top layer, in which the solute changes"], "substrate": "The cell has Al₄Cu₆₀ and one adatom, in 10.07 × 10.07 Å at 60°, and is 21.7 Å high. It was cut from the fcc crystal (a = 3.561 Å in r²SCAN+rVV10), with close-packed rows along x, and its lowest 32 atoms are held. The added element's arrangement is a chosen model, p(2×2), and wasn't compared with others, such as mixed, clustered or misfitted ones. The clean slab was relaxed in each semilocal method, also from one random shake, which found nothing lower by over 0.02 eV. No other reconstruction was tried, whatever the real face does.", "method": {"r²SCAN+rVV10": "Plane-wave PAW in the DFT code, with a cutoff of 450 eV (the middle of a smooth one), 3 × 3 k-points centred on Γ, Gaussian smearing of 0.15 eV extrapolated to zero, and a dipole correction. Spin is collinear, with a free moment. Each site and saddle is converged to 0.03 eV/Å on DFT's own forces, and each saddle's DFT curvature along its path is negative or nearly zero, unless a doubt says otherwise. Forces had an SCF tolerance of 1e-6 eV an atom, which is looser than the default. Each energy had the default, and the program's search for lower electronic states.", "PBEsol": "Converged in the same way at its own lattice constant (+0.1%), with a cutoff of 420 eV. r²SCAN+rVV10's points didn't give its barriers, so it had a search of its own, from those paths.", "RPBE": "Converged in the same way at its own lattice constant (+3.2%), with a cutoff of 420 eV. r²SCAN+rVV10's points didn't give its barriers, so it had a search of its own, from those paths.", "search": "The learned potential PET-MAD-S v1.6.0 and then PET-OMat-S v1.0.0, corrected to this case's 24 r²SCAN+rVV10 points, proposed the structures. From 10 unlike places it found 3 sites and traced 5 paths between sites, and 6 exchanges with one surface atom, of which DFT followed the lowest if it came within about 0.6 eV of the hops. Every energy here is DFT's, but which sites a saddle joins, and the stability of each point in other directions, rest on that corrected potential. An exchange that DFT didn't follow can still end far below the adatom's lowest site.", "left_out": "The energies have no zero-point or thermal part, and no spin–orbit coupling. The cell is neutral, and the surface has no defects but those named."}, "known_errors": ["No measurement on a strained, capped, alloyed or partly covered metal was compared. Against 87 measured barriers on flat faces, mostly of metals, r²SCAN+rVV10's median error is 26% (0.08 eV), more often too high than too low, which misses our mark of 20%. Between cases that share an adatom or a substrate and differ by over 0.1 eV, it has the right order in 169 of 186 pairs, with a mean error of 47% of the mean difference. The measurements have errors too, and those of different laboratories sometimes differ severalfold. On the 67 that all three have, the median errors are 25% in r²SCAN+rVV10, 26% in PBEsol and 19% in RPBE.", "Against 26 measured adsorption energies of metal atoms, nearly all on metals, r²SCAN+rVV10's median error is 26% (0.53 eV; always guessing the measured median gives 15%), and it binds too strongly in 21. That misses our mark of 10%.", "A harder search from other starts, begun on another potential, was made for 24 random cases of this sort. It changed none of 31 barriers by over 0.03 eV, and 2 more had a value in only one of the searches. Rearranged structures are only met by chance, and it met one over 0.1 eV below the usual search's lowest in 1 of those cases. In one its lowest site was 1.6 eV (20%) higher.", "In 15 random cases on flat metals, two more layers with a finer k-mesh and more vacuum changed barriers by a mean of 0.01 eV (2% of their mean size) and at most 0.03 eV, and adsorption energies by a mean of 0.04 eV (1% or less of their mean size) and at most 0.14 eV. In 1 case the larger cell gave no barrier. In one more the two cells' lowest sites were unlike structures, 2.8 eV apart.", "In 11 random cases on flat metals, a wider cell changed barriers by a mean of 0.01 eV (3% of their mean size) and at most 0.07 eV, and adsorption energies by a mean of 0.04 eV (1% of their mean size) and at most 0.11 eV. In one more the two cells' lowest sites were unlike structures, 1.1 eV apart."], "meanings": "An adsorption energy is from the clean slab and the free atom, and is negative where the atom binds. A barrier for hopping is the highest saddle on the lowest route that was found from the adatom's lowest site to a copy of it, less that site's energy. A structure counts as rearranged, and not as a site, if an atom of the slab has left its place, or if the adatom lies over 2 Å below where it would touch the slab from above (by covalent radii).", "energies_eV": {"barrier for hopping, in the easiest direction": {"r²SCAN+rVV10": 0.109, "PBEsol": 0.15, "RPBE": 0.278}, "adsorption energy": {"r²SCAN+rVV10": -3.749, "PBEsol": -4.491, "RPBE": -3.267}}, "agreement_between_methods": ["The barrier for hopping spans 0.169 eV among these 3 methods, or 94% of their mean size.", "The adsorption energy spans 1.224 eV among these 3 methods, or 32% of their mean size.", "They agree on the sign of each energy that more than one of them gives."], "rates_per_second": {"about": "At 25, 100, 250 and 400 °C, for crossing one copy of that saddle from the site that its barrier counts from, by transition-state theory with no tunnelling or recrossing. Every method takes r²SCAN+rVV10's prefactors, which treat the adatom alone, on a held slab, as a quantum harmonic oscillator. The prefactors haven't been checked against measurements, and an error of 0.1 eV in a barrier changes a rate 49-fold at 25 °C and 5.6-fold at 400 °C.", "hopping, in the easiest direction": {"prefactor": "2.1e12, 2.0e12, 2.0e12, 2.0e12 (from vibrations of 1.9, 3.2 and 5.2 THz at the site, and 3.0 and 5.2 THz across the saddle)", "note": "The barrier is under 3 kT from 250 °C in r²SCAN+rVV10, and from 400 °C in PBEsol. The motion is then no longer by separate hops, and the rate is only a scale.", "r²SCAN+rVV10": "2.9e10, 6.9e10, 1.8e11, 3.1e11", "PBEsol": "6.0e9, 1.9e10, 7.3e10, 1.5e11", "RPBE": "4.1e7, 3.6e8, 4.3e9, 1.7e10", "fastest_over_slowest": "7.2e2, 1.9e2, 42, 18"}}, "routes_in_r²SCAN+rVV10": {"barrier for hopping, in the easiest direction": "Routes of this height span the whole plane. On the corrected potential one of them has 4 moves, of 1.3, 1.0, 1.7 and 1.0 Å, and advances by (2.5, -4.4) Å."}, "sites_and_saddles_in_r²SCAN+rVV10": {"lowest site": {"place": "a bridge", "nearest_neighbours_A": "2 Cu at 2.39, 1 Al at 2.58, 1 Cu at 2.74", "height_over_the_clean_slab's_outermost_atom_A": 1.71, "most_displaced_atom_of_the_slab": "Al, by 0.18 Å", "adatom's_Bader_charge_e": -0.33, "adatom's_Hirshfeld_moment_muB": 2.21, "cell's_moment_muB": 1.77, "change_in_the_work_function_eV": -0.54, "atoms_around_the_adatom_A": "Ru 0.00 0.00 0.00; Cu -0.75 -1.18 -1.94; Cu 0.65 1.24 -1.94; Al 1.78 -1.03 -1.55; Cu -1.85 1.07 -1.71; Al -3.21 -1.07 -1.70; Al -0.67 3.32 -1.70; Cu 0.60 -3.27 -1.85; Cu 3.13 1.12 -1.85; Cu -0.66 0.38 -3.91"}, "saddle of the hop": {"energy_over_the_lowest_site_eV": 0.109, "place": "0.3 Å from an hcp hollow (above an atom of the second layer)", "nearest_neighbours_A": "1 Al at 2.36, 1 Cu at 2.37, 1 Cu at 2.51", "height_over_the_clean_slab's_outermost_atom_A": 1.72, "most_displaced_atom_of_the_slab": "Cu, by 0.17 Å", "adatom's_Bader_charge_e": -0.5, "adatom's_Hirshfeld_moment_muB": 2.02, "cell's_moment_muB": 1.51, "change_in_the_work_function_eV": -0.52, "adatom's_rough_share_of_the_motion_along_the_path": 0.75, "atoms_around_the_adatom_A": "Ru 0.00 0.00 0.00; Al 1.51 0.46 -1.76; Cu -1.21 0.48 -1.98; Cu 0.17 -1.75 -1.80; Cu 0.16 2.58 -1.76; Cu -2.35 -1.74 -1.81; Cu 2.70 -1.75 -1.84; Cu 0.17 -0.28 -3.92; Cu -2.36 2.65 -1.84; Al -3.63 0.44 -1.72"}, "other site 1": {"energy_over_the_lowest_site_eV": 0.015, "place": "a bridge", "nearest_neighbours_A": "2 Cu at 2.38, 1 Al at 2.60, 1 Cu at 2.69", "height_over_the_clean_slab's_outermost_atom_A": 1.69, "most_displaced_atom_of_the_slab": "Al, by 0.20 Å", "adatom's_Bader_charge_e": -0.31, "adatom's_Hirshfeld_moment_muB": 2.24, "cell's_moment_muB": 1.95, "change_in_the_work_function_eV": -0.52, "atoms_around_the_adatom_A": "Ru 0.00 0.00 0.00; Cu -0.68 1.22 -1.93; Cu 0.72 -1.20 -1.93; Al 1.84 1.06 -1.51; Cu -1.80 -1.04 -1.70; Al -3.15 1.10 -1.67; Al -0.62 -3.28 -1.67; Cu 0.65 3.31 -1.82; Cu 3.19 -1.09 -1.83; Cu 0.64 0.37 -3.88"}, "other site 2": {"energy_over_the_lowest_site_eV": 0.073, "place": "0.2 Å from a bridge", "nearest_neighbours_A": "1 Al at 2.35, 1 Cu at 2.36, 1 Cu at 2.62", "height_over_the_clean_slab's_outermost_atom_A": 1.71, "most_displaced_atom_of_the_slab": "Cu, by 0.20 Å", "adatom's_Bader_charge_e": -0.51, "adatom's_Hirshfeld_moment_muB": 1.97, "cell's_moment_muB": 1.43, "change_in_the_work_function_eV": -0.52, "atoms_around_the_adatom_A": "Ru 0.00 0.00 0.00; Al 1.49 -0.18 -1.80; Cu -1.27 -0.19 -1.98; Cu 0.13 1.97 -1.72; Cu 0.12 -2.28 -1.69; Cu -2.39 2.02 -1.81; Cu 2.68 2.03 -1.84; Cu -2.41 -2.38 -1.83; Cu 0.13 -0.90 -3.91; Cu 2.67 -2.38 -1.85; Al -3.67 -0.18 -1.71"}}, "in_the_other_searches": {"PBEsol": {"lowest site": {"place": "0.2 Å from a bridge", "nearest_neighbours_A": "2 Cu at 2.35, 1 Al at 2.42", "size_of_the_adatom's_moment_muB": 1.04}, "saddle of the easiest hop": {"place": "0.4 Å from an fcc hollow (above no atom of the second layer)", "nearest_neighbours_A": "1 Cu at 2.31, 2 Cu at 2.45", "size_of_the_adatom's_moment_muB": 1.39}}, "RPBE": {"lowest site": {"place": "a bridge", "nearest_neighbours_A": "1 Al at 2.34, 1 Cu at 2.40, 1 Cu at 2.67, 1 Cu at 2.75", "size_of_the_adatom's_moment_muB": 1.4}, "saddle of the easiest hop": {"place": "0.4 Å from an hcp hollow (above an atom of the second layer)", "nearest_neighbours_A": "1 Cu at 2.39, 2 Cu at 2.51", "size_of_the_adatom's_moment_muB": 2.09}}}, "clean_surface": {"work_function_eV": {"r²SCAN+rVV10": 4.86, "PBEsol": 4.82, "RPBE": 4.56}, "top_layer's_d_band_centre_from_the_Fermi_level_eV": {"r²SCAN+rVV10": {"Cu": -2.85}}}, "free_atom": {"moment_muB": {"r²SCAN+rVV10": 4.0, "PBEsol": 4.0, "RPBE": 4.0}}, "notes_on_the_results": {"doubts": ["The methods give the adatom unlike spins at its lowest site, with 2.2 μB in r²SCAN+rVV10, 1.0 μB in PBEsol and 1.4 μB in RPBE."]}, "run_times": ["r²SCAN+rVV10 relaxation of a bulk metal in the DFT code (1 atoms): 8 s on 8 vCPUs (AMD EPYC).", "r²SCAN+rVV10 relaxation of a clean slab (64 atoms): 262 s on 16 vCPUs (AMD EPYC).", "search for sites and paths on the learned potential PET-MAD-S v1.6.0 (65 atoms): 482 s on 8 vCPUs (AMD EPYC).", "r²SCAN+rVV10 single points that steer the search in the DFT code, 5 runs (65 atoms): 108 to 609 s each on 16 vCPUs (AMD EPYC, Intel Xeon).", "search for sites and paths on the learned potential PET-OMat-S v1.0.0, corrected to the DFT points so far, 10 runs (65 atoms): 132 to 498 s each on 8 vCPUs (AMD EPYC, Intel Xeon).", "r²SCAN+rVV10 points that settle a minimum, and its search for lower states, in the DFT code, 3 runs (65 atoms): 291 to 934 s each on 16 vCPUs (AMD EPYC, Intel Xeon).", "r²SCAN+rVV10 points that settle a saddle, and its search for lower states, in the DFT code, 4 runs (65 atoms): 348 to 700 s each on 16 vCPUs (AMD EPYC, Intel Xeon).", "r²SCAN+rVV10 single point of a clean slab, with the search for lower states, in the DFT code (64 atoms): 250 s on 16 vCPUs (AMD EPYC).", "r²SCAN+rVV10 states of a free atom in the DFT code (1 atoms): 40 s on 8 vCPUs (AMD EPYC).", "r²SCAN+rVV10 single points for the adatom's vibrations in the DFT code, 2 runs (65 atoms): 393 to 477 s each on 16 vCPUs (AMD EPYC).", "PBEsol relaxation of a bulk metal in the DFT code (1 atoms): 7 s on 8 vCPUs (AMD EPYC).", "PBEsol relaxation of a clean slab, 2 runs (64 atoms): 14 to 138 s each on 16 vCPUs (AMD EPYC).", "PBEsol single point of a clean slab, with the search for lower states, in the DFT code (64 atoms): 131 s on 16 vCPUs (AMD EPYC).", "PBEsol states of a free atom in the DFT code (1 atoms): 14 s on 8 vCPUs (AMD EPYC).", "PBEsol points that settle a minimum, and its search for lower states, in the DFT code, 3 runs (65 atoms): 240 to 262 s each on 16 vCPUs (AMD EPYC).", "PBEsol points that settle a saddle, and its search for lower states, in the DFT code, 4 runs (65 atoms): 387 to 563 s each on 16 vCPUs (AMD EPYC 9755, Intel Xeon).", "PBEsol single points that steer the search in the DFT code, 5 runs (65 atoms): 58 to 198 s each on 16 vCPUs (AMD EPYC, Intel Xeon).", "RPBE relaxation of a bulk metal in the DFT code (1 atoms): 6 s on 8 vCPUs (AMD EPYC).", "RPBE relaxation of a clean slab, 2 runs (64 atoms): 16 to 191 s each on 16 vCPUs (AMD EPYC).", "RPBE single point of a clean slab, with the search for lower states, in the DFT code (64 atoms): 143 s on 16 vCPUs (AMD EPYC).", "RPBE states of a free atom in the DFT code (1 atoms): 16 s on 8 vCPUs (AMD EPYC).", "RPBE points that settle a minimum, and its search for lower states, in the DFT code, 3 runs (65 atoms): 243 to 1,045 s each on 16 vCPUs (AMD EPYC, Intel Xeon).", "RPBE points that settle a saddle, and its search for lower states, in the DFT code, 3 runs (65 atoms): 305 to 728 s each on 16 vCPUs (AMD EPYC, Intel Xeon).", "RPBE single points that steer the search in the DFT code, 2 runs (65 atoms): 41 to 135 s each on 16 vCPUs (AMD EPYC, Intel Xeon)."]}